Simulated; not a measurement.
{"formula": "La6RhIr3", "space_group": "P2_1/m", "property": "Mössbauer parameters", "of": {"nucleus": "193Ir"}, "method": {"name": "r²SCAN", "program": "dft", "known_error": "These runs use's own PAW data, which differ from the ground state's."}, "notes": ["Spin–orbit coupling is left out, which can move the gradients at and beside Ir. In our tests it moved some heavy elements' by next to nothing, and Bi's in Bi₂Se₃ by over half.", "Where the asymmetry is near 1, the signs and Vzz's axis say little."], "values": {"sites": {"Ir1": {"isomer_shift_mm_per_s": 3.49, "quadrupole_splitting_mm_per_s": -1.49, "Vzz_1e21_V_per_m2": -8.75, "asymmetry": 0.81, "Vzz_axis": "at 60° to its shortest bond (to La)"}, "Ir2": {"isomer_shift_mm_per_s": 3.74, "quadrupole_splitting_mm_per_s": 0.87, "Vzz_1e21_V_per_m2": 5.37, "asymmetry": 0.55, "Vzz_axis": "along b"}, "Ir3": {"isomer_shift_mm_per_s": 3.26, "quadrupole_splitting_mm_per_s": -3.49, "Vzz_1e21_V_per_m2": -21.8, "asymmetry": 0.49, "Vzz_axis": "at 78° to its shortest bond (to La)"}}, "mean_isomer_shift_mm_per_s": 3.5}, "structure": {"cell": {"a": 11.949, "b": 4.213, "c": 12.159, "beta": 110.02}, "sites": [["La", "2e", 0.0491, 0.25, 0.3981], ["La", "2e", 0.1008, 0.25, 0.9401], ["La", "2e", 0.3976, 0.25, 0.5543], ["La", "2e", 0.5731, 0.25, 0.9021], ["La", "2e", 0.7173, 0.25, 0.2409], ["La", "2e", 0.7606, 0.25, 0.7263], ["Rh", "2e", 0.4532, 0.25, 0.3134], ["Ir", "2e", 0.0646, 0.25, 0.1691], ["Ir", "2e", 0.3402, 0.25, 0.9211], ["Ir", "2e", 0.7983, 0.25, 0.4942]], "relaxed_in": "r²SCAN", "starting_structure": "a calculated one from the Alexandria database"}, "ground_state": {"method": "r²SCAN", "program": "dft", "energy_above_hull_meV_per_atom": 21, "magnetic_order": "none"}, "notes_on_the_results": {"notes": ["The parameters are for atoms at rest. Velocities are for the γ ray of 73 keV. The splitting has the sign of eQVzz, for the ground level's tabulated quadrupole moment Q of +751 mb (Stone, IAEA, INDC(NDS)-0833, 2021). A site's number counts its element's sites in the structure's order.", "By Löwdin's projections in the DFT code, Ir1's d orbitals hold 8.17 electrons, and dxy + dx²−y² − (dxz + dyz)/2 − dz² is −0.04, with z along the axis of Vzz; Ir2's d orbitals hold 8.13 electrons, and dxy + dx²−y² − (dxz + dyz)/2 − dz² is +0.01, with z along the axis of Vzz; Ir3's d orbitals hold 8.14 electrons, and dxy + dx²−y² − (dxz + dyz)/2 − dz² is −0.01, with z along the axis of Vzz. These counts move charge from anions to cations, so they compare only between sites with like neighbours, and to about 0.03 electron. A positive imbalance makes Vzz more positive, but uneven p orbitals, which aren't counted, often outweigh it.", "The isomer shift is against Ir metal, from the density at the nucleus by a straight line that is fitted to the measured shifts of 7 sites. So few sites make the known error itself unsure, and five of them are complex ions, which we calculated in salts of our own choice."]}, "run_times": {"this_property": ["r²SCAN single point with electric field gradients (20 atoms, 360 k-points): 2.6 min on 16 vCPUs (Intel Xeon).", "r²SCAN single point with electric field gradients on a coarser k-mesh as a check (20 atoms, 144 k-points): 89 s on 4 vCPUs (Intel Xeon).", "r²SCAN single point (20 atoms, 144 k-points): 48 s on 16 vCPUs (Intel Xeon).", "Together these used 60 vCPU-minutes."]}}